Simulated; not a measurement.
{"formula": "CrTaO4", "space_group": "P2_1/c", "property": "magnetic ordering temperature, exchange couplings and magnons", "method": {"name": "r²SCAN+U (U = 1 eV on Cr) fit to collinear orders' energies, with a classical Monte Carlo", "program": "The DFT code and UppASD 6.0.2", "known_error": "On oxides and fluorides with a U it was mostly too low, and came within a quarter of the measured ordering temperature for 7 of 9 in our first test but only 1 of 11 in a second, where it gave 0.1 to 2 times the measured one, and it was far too high for a ferromagnetic iodide."}, "notes": ["The couplings are from the energies of collinear orders, with the relaxed crystal held. 21 runs were made, in cells of up to 24 atoms. The k-meshes have 32 to 64 points.", "The magnons are from linear spin-wave theory without anisotropy.", "The Curie–Weiss temperature is much rougher than an ordering temperature, and can have the wrong sign where couplings compete.", "A coupling's neighbours are the number of such pairs that an atom of its first site has, on average.", "With the same couplings, quantum spins S would have mean-field and Curie–Weiss temperatures (S + 1)/S times as large as these classical ones.", "With a U the couplings and magnons may still be too strong. Classical spins order too low, which can hide that in the temperature.", "The values leave out spin–orbit coupling.", "The remaining notes are on the crystal's structure and ground state.", "In our tests on oxides, the gap in r²SCAN with a U missed measured ones by 0.5 eV on average, and was about as often too wide as too narrow.", "r²SCAN+U can choose the wrong magnetic order, or give one to a crystal that really has none."], "caution": "The crystal's structure or ground state is in some doubt; see the notes after the results.", "structure": {"cell": {"a": 5.535, "b": 4.677, "c": 5.561, "beta": 114.28}, "sites": [["Cr", "2a", 0, 0, 0], ["Ta", "2d", 0.5, 0, 0.5], ["O", "4e", 0.1574, 0.1951, 0.3551], ["O", "4e", 0.3509, 0.6952, 0.6539]], "relaxed_in": "r²SCAN+U (U = 1 eV on Cr)", "starting_structure": "a calculated one from the Alexandria database"}, "values": {"neel_temperature_K": 35, "mean_field_temperature_K": 47, "curie_weiss_temperature_K": 22, "model_keeps_the_order": true, "magnon_bandwidth_meV": 14, "fastest_magnon_speed_km_per_s": 1.7, "mean_spins_with_what_they_induce_μB": {"Cr": 3.0}, "chief_couplings": [{"pair": "Cr–Cr", "distance_Å": 3.63, "neighbours": 4, "spins": "parallel", "J_meV": 2.25}, {"pair": "Cr–Cr", "distance_Å": 4.68, "neighbours": 2, "spins": "parallel", "J_meV": 0.21}, {"pair": "Cr–Cr", "distance_Å": 5.58, "neighbours": 4, "spins": "opposed", "J_meV": -0.25}, {"pair": "Cr–Cr", "distance_Å": 6.02, "neighbours": 2, "spins": "opposed", "J_meV": -0.44}, {"pair": "Cr–Cr", "distance_Å": 7.25, "neighbours": 2, "spins": "opposed", "J_meV": -0.66}, {"pair": "Cr–Cr", "distance_Å": 7.27, "neighbours": 2, "spins": "parallel", "J_meV": -0.22}]}, "ground_state": {"method": "r²SCAN+U", "program": "dft", "energy_above_hull_meV_per_atom": 13, "magnetic_order": "antiferromagnetic"}, "notes_on_the_results": {"notes": ["They are fitted to E = −Σ J e·e over pairs of unit vectors, so a positive J favours parallel spins. There are 8 couplings, out to 7.3 Å, which take in those of longer bonds. Of the couplings, 2 are too small to tell from none, and taken as none. The fit has no separate term for 2 bonds within that reach, the shortest at 7.25 Å, so their couplings are either missing or taken in by others. The fit misses the energies by 0.04 meV per spin, where those energies span 11 meV per spin.", "All of one atom's couplings add up to: Cr +12.2 meV. In such a sum each counts as positive where it favours this order. In the model, parallel spins lie 3.2 meV per spin above this order, with the structure held.", "In the model this order is stable against every small turn, so no spiral, canting or other order lies lower.", "The remaining notes are on the crystal's structure and ground state.", "The crystal lies 13 meV per atom above another structure of this formula, one from the Materials Project in space group I4_1md."]}, "run_times": {"this_property": ["r²SCAN+U single point, 15 runs (spin-polarised): from 12 s (12 atoms, 64 k-points) to 29 s (24 atoms, 36 k-points) on 4 vCPUs (AMD EPYC), summing to 5.0 min.", "r²SCAN+U single point, 6 runs (24 atoms, spin-polarised): from 6 s (32 k-points) to 10 s (36 k-points) on 16 vCPUs (AMD EPYC), summing to 51 s.", "UppASD, classical Heisenberg Monte Carlo temperature scan with the model's ground state and spin waves (4 spins and 32 couplings per cell, supercells of some thousands of spins): 23 s on 16 vCPUs (AMD EPYC).", "Together these used 40 vCPU-minutes."]}}